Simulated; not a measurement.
{"step": "N–H + H′₂ → N–H′ + HH′", "site": "a dangling bond on N, backed by two Si and one Ga", "place": "1.1 Å into the amorphous Si₃N₄ from interface 1, the Ga face, (0001), of GaN under Si₃N₄", "stack": "Si₃N₄ on the polar faces of GaN", "series": ["the step X–H + H′₂ → X–H′ + HH′ (X is the site's own atom), at the dangling bonds in a stack of Si₃N₄ on the polar faces of GaN", "X–H + H′₂ → X–H′ + HH′ (X is the site's own atom), at the dangling bond that H152 leaves in a stack of Si₃N₄ on the polar faces of Al₀.₂₅Ga₀.₇₅N, and in stacks of the same bonding, by the channel's share of Al"], "model": "The clean cell has 292 atoms and is 11.5 × 11.5 Å in the plane. It repeats 12 Å of GaN and 11 Å of amorphous Si₃N₄, with no vacuum. In the plane the GaN has r²SCAN's lattice constant (a = 3.184 Å). The film is one small network of about 3.0 g/cm³, which stands in for the glass. 10% of its atoms are H, which its band edges and permittivity leave out. Interface 1 has 13 Ga–N bonds to the film. Interface 2 has seven N–Si bonds to the film, with three threefold N atoms left unbonded to it. Both faces' bonding was chosen by counting electrons, to fill every bond and to offset the crystal's polarisation. In r²SCAN the highest filled level, which lies mostly on N in the film, is 0.4 eV over the channel's valence edge. The cell has one twofold N atom, five fourfold N atoms and one fivefold Si atom. The cell is one of 48 networks that were annealed by switching bonds under a model of springs, with 21 H atoms on chosen sorts of site. The learned potential PET-MAD relaxed the lowest, and r²SCAN chose among eight for a low energy, a clean gap, a small field in the channel and a usual density. The cell was aged until 47 anneals and pushes with PET-MAD proposed nothing that r²SCAN put 0.01 eV lower. r²SCAN then relaxed its atoms and its period. A real interface has many local structures, and this is only one.", "method": "Plane-wave PAW DFT in our DFT code, with waves that fade out about a cutoff of 510 eV and end at 561, the one k-point (¼, ¼, ¼) and 0.01 eV of Gaussian smearing. A model of springs sketched routes for this step, with its possible partners and the sides from which they meet. PET-MAD and another learned potential followed those, and proposed 2 routes. The meta-GGA r²SCAN took a single point at each one's top, and relaxed the ends of each, with all atoms free in a fixed lattice. It ran a climbing-image nudged elastic band of five inner images on 2 of them, and the one with about the lowest top is given, with a preference for the named bonds and for low ends. That path dipped under an end, so it was run again from the dip. The screened hybrid HSE06 then relaxed that route's ends and band again. The values in the double range-separated hybrid HISS are single points on HSE06's structures. The values in r²SCAN+rVV10 and the GGA RPBE are single points on r²SCAN's structures. The periodic images of each stage's fitted dipole are removed by this study's own model of layered dielectrics. Every functional's start, top and end were solved with a search for lower electronic states. This is one step at one site of one model, and another mechanism can be lower. The energies have no vibrations, tunnelling or temperature.", "known_errors": "Against 10 measured activation energies of H₂'s reaction with dangling bonds and of the H's loss, with zero-point terms, HSE06 was 0.35 eV off on average (16% of their size). That missed our marks, but beat predicting no change between like cases. The others' mean misses were: HISS 0.36 eV (17%), r²SCAN 0.39 eV (18%). At the Si and Ge of a channel, its barriers counted from H₂ in the gas were on average 0.33 eV too low (21%), and its energies to free an H atom 0.48 eV too high (18%). Some of the measured barriers count from H₂ dissolved in the oxide, which could move that first error by 0.1 eV (6%) either way. Those are all in Si, SiGe, SiC or SiO₂, and no other material's, passivant's or step's energy was checked. In 162 cases drawn at random, a wider search from another seed found a top over 0.1 eV lower in r²SCAN for 11, by up to 1.05 eV (65% of its barrier). In 124 cases, VASP's r²SCAN barrier on the same structures differed by 0.01 eV on average (0.9%).", "conventions": "The reaction energy is the end's less the start's. Each is this route's own local minimum, with the reactants or the products side by side, and their lowest form can lie well under it. Atoms keep their numbers in the clean stack, but for added ones and the site's own H, which follow those, and z runs across the layers. Each near atom is given in one periodic image, so a bond may cross the cell's edge. An IAO charge is an atom's charge in our DFT code's intrinsic atomic orbitals.", "bonds_in_HSE06": {"broken": ["N151–H293", "H294–H295"], "formed": ["N151–H294", "H293–H295"]}, "barrier_eV": {"HSE06": 2.94, "HISS": 3.1, "r²SCAN": 2.96, "r²SCAN+rVV10": 2.96, "RPBE": 2.89}, "reverse_barrier_eV": {"HSE06": 2.94, "HISS": 3.1, "r²SCAN": 2.96, "r²SCAN+rVV10": 2.96, "RPBE": 2.89}, "reaction_energy_eV": {"HSE06": 0.0, "HISS": 0.0, "r²SCAN": 0.0, "r²SCAN+rVV10": 0.0, "RPBE": 0.0}, "eV over the neutral passivated site alone and H₂ in the gas": {"start": {"HSE06": 0.89, "HISS": 0.91, "r²SCAN": 0.82, "r²SCAN+rVV10": 0.7, "RPBE": 1.17}, "top": {"HSE06": 3.84, "HISS": 4.01, "r²SCAN": 3.78, "r²SCAN+rVV10": 3.66, "RPBE": 4.06}, "end": {"HSE06": 0.89, "HISS": 0.91, "r²SCAN": 0.82, "r²SCAN+rVV10": 0.7, "RPBE": 1.17}}, "agreement_of_the_functionals": {"spread_of_the_barrier": "0.21 eV, or 7% of HSE06's barrier", "all_give_the_reaction_energy_one_sign": true}, "paths": {"HSE06": {"distance_along_it_angstrom": [0.0, 1.6, 3.16, 4.65, 6.55, 8.63, 9.17], "uncorrected_energy_eV": [0.0, 0.69, 2.25, 2.95, 1.12, 0.08, 0.0], "lengths_angstrom": {"N151–H293": [1.03, 1.03, 1.59, 2.31, 3.3, 4.1, 4.4], "N151–H294": [4.26, 3.05, 2.16, 1.33, 1.03, 1.03, 1.03], "H293–H295": [3.5, 2.88, 1.82, 1.08, 0.74, 0.74, 0.75], "H294–H295": [0.75, 0.74, 0.73, 0.91, 1.99, 3.61, 3.36]}}, "r²SCAN": {"distance_along_it_angstrom": [0.0, 1.58, 3.16, 4.69, 6.08, 7.79, 9.04], "uncorrected_energy_eV": [0.0, 0.7, 2.25, 2.96, 1.5, 0.43, 0.0], "lengths_angstrom": {"N151–H293": [1.03, 1.03, 1.51, 2.32, 2.74, 4.02, 4.43], "N151–H294": [4.26, 3.08, 2.12, 1.36, 1.02, 1.03, 1.03], "H293–H295": [3.52, 2.89, 1.88, 1.08, 0.73, 0.74, 0.75], "H294–H295": [0.75, 0.74, 0.73, 0.89, 1.73, 2.52, 3.36]}}}, "hydrogen's_vibrations_in_r²SCAN": {"moving_atoms_with_all_others_held": ["H293", "H294", "H295"], "harmonic_modes_per_cm": {"start": [355, 574, 656, 680, 773, 1074, 1187, 3001, 4239], "top": ["818i", 420, 1162, 1199, 1318, 1603, 1708, 1997, 2449], "end": [356, 575, 655, 679, 772, 1074, 1187, 3000, 4240]}, "zero_point_energy_to_add_eV": {"barrier": {"H": -0.042, "D": -0.03}, "reverse_barrier": {"H": -0.042, "D": -0.03}, "reaction_energy": {"H": 0.0, "D": 0.0}}}, "rates": {"about": "Estimates as (kT/h) exp(−barrier/kT), with any zero-point term above, and with no entropy or tunnelling. They are for atoms that already lie as at that end, so the supply of a reactant isn't in them. A barrier under 0.15 eV has none, nor has a path with no top between its ends, or an end that is held or that lies over a dip. The isotope ratio is from the harmonic partition functions of the modes above. An error of 0.1 eV is a factor of 18 at 125 °C, and of 6 at 400 °C.", "forward at 125 °C": {"log10_per_second": {"HSE06": -23.8, "HISS": -25.8, "r²SCAN": -24.0, "r²SCAN+rVV10": -24.0, "RPBE": -23.1}, "spread_in_decades": 2.7, "rate_over_that_with_D_for_every_moving_H": 2.1}, "forward at 400 °C": {"log10_per_second": {"HSE06": -8.5, "HISS": -9.7, "r²SCAN": -8.7, "r²SCAN+rVV10": -8.7, "RPBE": -8.2}, "spread_in_decades": 1.5, "rate_over_that_with_D_for_every_moving_H": 2.0}, "reverse at 125 °C": {"log10_per_second": {"HSE06": -23.8, "HISS": -25.8, "r²SCAN": -24.0, "r²SCAN+rVV10": -24.0, "RPBE": -23.1}, "spread_in_decades": 2.7, "rate_over_that_with_D_for_every_moving_H": 2.1}, "reverse at 400 °C": {"log10_per_second": {"HSE06": -8.5, "HISS": -9.7, "r²SCAN": -8.7, "r²SCAN+rVV10": -8.7, "RPBE": -8.2}, "spread_in_decades": 1.5, "rate_over_that_with_D_for_every_moving_H": 2.0}}, "electrons_in_HSE06": {"gap of GaN, eV": 3.21, "start": {"iao_charges": {"H293": 0.3, "H294": -0.01, "H295": 0.06, "N151": -0.93}}, "top": {"iao_charges": {"H293": 0.28, "H294": 0.18, "H295": -0.17, "N151": -1.03}, "localised orbitals over the valence edge of GaN": [{"eV": 0.63, "spin": "both", "filling": 1.0, "largest_shares": {"N151": 0.22, "H295": 0.17, "N122": 0.06, "H294": 0.06}}]}, "end": {"iao_charges": {"H293": 0.06, "H294": 0.3, "H295": -0.01, "N151": -0.93}}}, "ends_in_HSE06": {"start": [{"atom": "H293", "bonds_angstrom": {"N151": 1.03}}, {"atom": "H294", "bonds_angstrom": {"H295": 0.749}}, {"atom": "H295", "bonds_angstrom": {"H294": 0.749}}, {"atom": "N151", "bonds_angstrom": {"H293": 1.03, "Si208": 1.826, "Si211": 1.83, "Ga148": 1.967}, "bond_angles_degrees": [104.0, 104.4, 105.2, 106.2, 115.8, 119.6]}], "end": [{"atom": "H293", "bonds_angstrom": {"H295": 0.749}}, {"atom": "H294", "bonds_angstrom": {"N151": 1.03}}, {"atom": "H295", "bonds_angstrom": {"H293": 0.749}}, {"atom": "N151", "bonds_angstrom": {"H294": 1.03, "Si208": 1.826, "Si211": 1.83, "Ga148": 1.966}, "bond_angles_degrees": [104.0, 104.4, 105.2, 106.2, 115.8, 119.6]}]}, "near_atoms_in_HSE06_angstrom": {"start": {"H295": [1.18, -1.87, 0.52], "H294": [1.6, -1.31, 0.27], "H293": [-0.79, 1.0, 0.85], "N185": [-0.22, -0.14, 1.99], "H159": [-0.75, -2.08, 0.21], "N151": [-1.45, 1.66, 0.43], "Ga138": [1.84, 0.54, -1.24], "Ga136": [-0.44, -1.83, -1.31], "N261": [2.18, 0.8, 0.65], "Ga148": [-1.29, 1.33, -1.51], "H186": [-0.35, -0.88, 1.3], "Si193": [1.41, 0.38, 2.11], "Si208": [-3.09, 1.04, 0.91], "Si199": [-1.64, -0.08, 3.01], "Si211": [-0.99, 3.3, 1.11], "N291": [0.74, -2.75, 2.37], "N124": [3.13, -0.76, -1.98], "N121": [0.97, -3.1, -1.88], "H160": [3.33, -2.39, 0.28], "N281": [2.59, -0.81, 2.67], "Ga137": [2.76, -2.57, -1.36], "N243": [-4.16, 2.24, 0.47], "N253": [-2.25, 4.28, 0.47]}, "top, those over 0.1 Å from the start": {"H295": [0.0, 0.0, 0.0], "H294": [-0.52, 0.7, 0.25], "H293": [-0.25, -0.22, 1.03], "N185": [-0.1, -0.28, 2.13], "H159": [-0.57, -2.14, 0.18], "H186": [0.17, -1.3, 2.09], "Si193": [1.51, 0.42, 2.16], "H160": [2.96, -2.43, 0.27]}, "end, those over 0.1 Å from the start": {"H295": [1.58, -1.3, 0.28], "H294": [-0.79, 1.0, 0.85], "H293": [1.17, -1.87, 0.53]}}, "other_routes_in_r²SCAN": ["Its top lies 0.67 eV under the given one's, and in it N185–H186 also breaks, Si229–N285 also breaks, H159–Si229 also forms, N185–H293 also forms, H186–N291 also forms, Si203–N285 also forms and H293–H295 doesn't change as named."], "run_times": ["r²SCAN relaxation in our DFT code (292 atoms): 60 s on 16 vCPUs (AMD EPYC).", "r²SCAN single point with a search for lower states in our DFT code, 4 runs (292 to 294 atoms): 124 to 385 s each on 16 vCPUs (AMD EPYC, Intel Xeon).", "sketches of the reaction's routes from a model of springs: 4 s on 2 vCPUs (AMD EPYC).", "searches for saddles and their ends with a learned potential, and not DFT (294 atoms): 82 s on one shared H100.", "r²SCAN single point in our DFT code, 2 runs (294 atoms): 142 to 153 s each on 16 vCPUs (Intel Xeon).", "r²SCAN relaxation of a reaction's end in our DFT code, 6 runs (294 atoms): 190 to 406 s each on 16 vCPUs (AMD EPYC 9755, Intel Xeon, Intel Xeon 6975P-C).", "search of the reaction's routes with the learned potential PET-MAD (294 atoms): 1,144 s on 16 vCPUs (AMD EPYC).", "r²SCAN elastic band in our DFT code, 3 runs (294 atoms): 2,140 to 2,946 s each on 16 vCPUs (AMD EPYC, Intel Xeon).", "HSE06 relaxation in our DFT code (292 atoms): 520 s on 16 vCPUs (AMD EPYC).", "HSE06 single point with a search for lower states in our DFT code (292 atoms): 599 s on 32 vCPUs (AMD EPYC).", "HSE06 relaxation of a reaction's end in our DFT code, 2 runs (294 atoms): 564 to 751 s each on 16 vCPUs (Intel Xeon).", "HSE06 elastic band in our DFT code (294 atoms): 4,655 s on 32 vCPUs (Intel Xeon).", "HSE06 single point with a search for lower states in our DFT code, 3 runs (294 atoms): 39 to 47 s each on one H100.", "HISS single point with a search for lower states in our DFT code, 3 runs (294 atoms): 52 to 66 s each on one H100.", "HISS single point with a search for lower states in our DFT code (292 atoms): 620 s on 32 vCPUs (AMD EPYC).", "RPBE single point with a search for lower states in our DFT code, 4 runs (292 to 294 atoms): 104 to 341 s each on 16 vCPUs (AMD EPYC, Intel Xeon).", "r²SCAN+rVV10 single point with a search for lower states in our DFT code, 4 runs (292 to 294 atoms): 159 to 594 s each on 16 vCPUs (AMD EPYC, Intel Xeon).", "r²SCAN displacements of hydrogen in our DFT code, 3 runs (294 atoms): 548 to 936 s each on 16 vCPUs (AMD EPYC, Intel Xeon)."]}